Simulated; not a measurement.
{"material": "β-AlGaO₃/β-Al₁.₂₅Ga₀.₇₅O₃ on β-AlGaO₃(010)", "family": "junctions of β-Ga₂O₃'s alloys", "design": {"substrate": "beta-AlGaO3", "face": "010", "first": "beta-AlGaO3", "second": "beta-Al1.25Ga0.75O3"}, "junction": "β-AlGaO₃/β-Al₁.₂₅Ga₀.₇₅O₃ on β-AlGaO₃(010)", "structure": "β-gallia", "substrate": "β-AlGaO₃", "face": "(010)", "method": {"program": "dft", "version": "0.2.0 for most permittivities and relaxations of superlattices", "settings": "PAW at 520 eV. Each layer is relaxed in r²SCAN as a strained bulk crystal. Its band edges are those of a dielectric-dependent hybrid, which is PBE0 with its share of exact exchange set once to the inverse of the layer's electronic permittivity in r²SCAN. r²SCAN adds the shifts from a finer k-mesh and from spin–orbit coupling. The potentials at the atoms of an r²SCAN superlattice line up the two layers, whose middles are held while the interfaces relax, and the barriers are the mean of its two interfaces'."}, "check_against_measurements": {"summary": "The barrier for electrons was compared with 10 measured junctions of β-(Al,Ga)₂O₃ on β-Ga₂O₃ (Bhuiyan et al., 2020, 2021 and 2023; Wakabayashi et al., 2018), each a valence offset from photoemission plus measured gaps, with up to 52% Al, which was rounded to eighths. Its mean error was 0.07 eV in a value and 0.12 eV in a change between two junctions, but nine of the ten come from one laboratory and are uncertain by 0.15 to 0.2 eV, and four are on (100), which isn't offered here since its calculated value depends by up to 0.2 eV on where the alloy's cell is cut. The barrier for holes, on which the type of alignment rests, failed its check, and the face's effect, alloys with In or more Al, other substrates and the gaps are unchecked.", "properties": {"barrier for electrons": {"bar": "met", "least_change_taken_as_resolved": "0.2 eV"}}, "failed": {"barrier for holes": "an error in a change of 0.133 eV, against a bar of 0.06 and 0.125 for predicting no change"}}, "warnings": "An alloy is one small ordered cell, the interfaces are undoped, and the atoms don't vibrate. Whether a layer could be grown, or would relax its strain, separate or take another structure, is untested.", "definitions": "The barrier for electrons is the second layer's conduction edge less the first's, and that for holes is the first's valence edge less the second's. Of the four methods, the last is the result, and the only one that the check against measurements speaks of. The substrate only sets the lattice in the plane. Strain is positive under tension, against a lattice that in an alloy is interpolated linearly between calculated ones.", "barriers_from_the_first_layer_into_the_second_eV": {"r²SCAN": {"electrons": 0.187, "holes": -0.001}, "HSE06": {"electrons": 0.172, "holes": 0.003}, "dielectric-dependent hybrid": {"electrons": 0.203, "holes": 0.064}, "that hybrid with spin–orbit coupling": {"electrons": 0.203, "holes": 0.064}}, "calculated_alignment": "between straddling and staggered, as one barrier is under 0.1 eV", "layers": [{"material": "β-AlGaO₃", "is_an_ordered_model_of_an_alloy": true, "strains_along_the_cell_vectors_in_the_plane_percent": [0.0, 0.0], "principal_strains_in_the_plane_percent": [-0.0, 0.0], "strain_along_the_growth_percent": -0.76, "mean_bonds_A": {"Al–O": 1.927, "Ga–O in tetrahedra": 1.84}, "electronic_permittivity_r2scan": 3.34, "share_of_exact_exchange": 0.3, "orbitals_of_the_edges_r2scan": {"valence": {"O 2p": 0.981, "Ga 4p": 0.007}, "conduction": {"O 2s": 0.31, "O 2p": 0.059, "Al 3s": 0.195, "Ga 4s": 0.426, "Ga 4p": 0.009}}, "gap_eV": {"r²SCAN": 3.986, "HSE06": 5.139, "dielectric-dependent hybrid": 6.405, "that hybrid with spin–orbit coupling": 6.405}, "structure_before_relaxing_A": {"symbols": ["O", "O", "O", "O", "O", "O", "O", "O", "O", "O", "O", "O", "Al", "Al", "Al", "Al", "Ga", "Ga", "Ga", "Ga"], "cell": [[5.714, 0.0, 0.0], [-2.896094, 11.677226, 0.0], [0.0, 0.0, 2.974]], "positions": [[0.150684, 1.926742, 0.0], [2.715958, 2.02016, 0.0], [0.032035, 5.791904, 0.0], [2.78587, 5.885322, 0.0], [0.101948, 9.657066, 0.0], [2.667221, 9.750483, 0.0], [4.233918, 0.046709, 1.487], [1.549995, 3.818453, 1.487], [4.115268, 3.911871, 1.487], [-1.297363, 7.765355, 1.487], [1.267911, 7.858773, 1.487], [-1.416012, 11.630517, 1.487], [2.935132, 3.970257, 0.0], [-0.117226, 7.706969, 0.0], [1.330821, 1.868356, 1.487], [1.487085, 9.80887, 1.487], [4.281982, 1.05095, 0.0], [-1.464076, 10.626275, 0.0], [-0.016029, 4.787663, 1.487], [2.833934, 6.889563, 1.487]]}, "structure_after_relaxing_A": {"symbols": ["O", "O", "O", "O", "O", "O", "O", "O", "O", "O", "O", "O", "Al", "Al", "Al", "Al", "Ga", "Ga", "Ga", "Ga"], "cell": [[5.714, 0.0, 0.0], [-2.896094, 11.677226, 0.0], [0.0, 0.0, 2.9515]], "positions": [[0.190541, 1.925384, -0.0], [2.701539, 2.04599, 0.0], [0.028913, 5.857295, -0.0], [2.788993, 5.81993, 0.0], [0.116366, 9.631236, -0.0], [2.627364, 9.751842, -0.0], [4.23704, -0.018682, 1.47575], [1.564414, 3.792623, 1.47575], [4.075411, 3.913229, 1.47575], [-1.257506, 7.763997, 1.47575], [1.253492, 7.884603, 1.47575], [-1.419134, 11.695908, 1.47575], [2.910021, 3.966906, -0.0], [-0.092116, 7.71032, 0.0], [1.355932, 1.871707, 1.47575], [1.461974, 9.805519, 1.47575], [4.291152, 1.06268, 0.0], [-1.473246, 10.614546, -0.0], [-0.025199, 4.775933, 1.47575], [2.843104, 6.901293, 1.47575]]}}, {"material": "β-Al₁.₂₅Ga₀.₇₅O₃", "is_an_ordered_model_of_an_alloy": true, "strains_along_the_cell_vectors_in_the_plane_percent": [0.42, 0.47], "principal_strains_in_the_plane_percent": [0.42, 0.49], "strain_along_the_growth_percent": -0.78, "mean_bonds_A": {"Al–O": 1.93, "Al–O in tetrahedra": 1.784, "Ga–O in tetrahedra": 1.838}, "electronic_permittivity_r2scan": 3.25, "share_of_exact_exchange": 0.308, "orbitals_of_the_edges_r2scan": {"valence": {"O 2p": 0.98, "Al 3p": 0.006, "Ga 4p": 0.006}, "conduction": {"O 2s": 0.305, "O 2p": 0.067, "Al 3s": 0.23, "Al 3p": 0.005, "Ga 4s": 0.38, "Ga 4p": 0.012}}, "gap_eV": {"r²SCAN": 4.173, "HSE06": 5.313, "dielectric-dependent hybrid": 6.671, "that hybrid with spin–orbit coupling": 6.672}, "structure_before_relaxing_A": {"symbols": ["O", "O", "O", "O", "O", "O", "O", "O", "O", "O", "O", "O", "Al", "Al", "Al", "Al", "Al", "Ga", "Ga", "Ga"], "cell": [[5.714, 0.0, 0.0], [-2.896094, 11.677226, 0.0], [0.0, 0.0, 2.95002]], "positions": [[0.150684, 1.926742, 0.0], [2.715958, 2.02016, 0.0], [0.032035, 5.791904, 0.0], [2.78587, 5.885322, 0.0], [0.101948, 9.657066, 0.0], [2.667221, 9.750483, 0.0], [4.233918, 0.046709, 1.47501], [1.549995, 3.818453, 1.47501], [4.115268, 3.911871, 1.47501], [-1.297363, 7.765355, 1.47501], [1.267911, 7.858773, 1.47501], [-1.416012, 11.630517, 1.47501], [2.935132, 3.970257, 0.0], [-0.117226, 7.706969, 0.0], [1.330821, 1.868356, 1.47501], [1.487085, 9.80887, 1.47501], [4.281982, 1.05095, 0.0], [-1.464076, 10.626275, 0.0], [-0.016029, 4.787663, 1.47501], [2.833934, 6.889563, 1.47501]]}, "structure_after_relaxing_A": {"symbols": ["O", "O", "O", "O", "O", "O", "O", "O", "O", "O", "O", "O", "Al", "Al", "Al", "Al", "Al", "Ga", "Ga", "Ga"], "cell": [[5.714, 0.0, 0.0], [-2.896094, 11.677226, 0.0], [0.0, 0.0, 2.934829]], "positions": [[0.153065, 1.864421, 0.0], [2.742005, 2.011065, 0.0], [0.035082, 5.861444, 0.0], [2.787297, 5.806366, 0.0], [0.120173, 9.651514, 0.0], [2.611397, 9.784708, 0.0], [4.239798, 0.062881, 1.467415], [1.559126, 3.763902, 1.467415], [4.082141, 3.906818, 1.467415], [-1.259197, 7.775987, 1.467415], [1.25766, 7.898968, 1.467415], [-1.40655, 11.685808, 1.467415], [2.914645, 3.939742, 0.0], [-0.080116, 7.71851, 0.0], [1.342533, 1.848457, 1.467415], [1.450237, 9.852115, 1.467415], [4.286035, 1.055611, 0.0], [-1.478596, 10.612196, 0.0], [-0.020419, 4.771399, 1.467415], [2.842741, 6.900344, 1.467415]]}}], "superlattice": {"thicknesses_A": {"β-Al₁.₂₅Ga₀.₇₅O₃": 10.3, "β-AlGaO₃": 10.3}, "atoms_held": [2, 5, 9, 12, 16, 19, 22, 25, 29, 32, 36, 39, 44, 47, 50, 53, 58, 61, 64, 67, 71, 74, 78, 81, 85, 88, 93, 96, 100, 103, 107, 110, 113, 116, 121, 124, 127, 130, 135, 138], "structure_before_relaxing_A": {"symbols": ["O", "O", "O", "O", "O", "O", "O", "O", "O", "O", "O", "O", "O", "O", "O", "O", "O", "O", "O", "O", "O", "O", "O", "O", "O", "O", "O", "O", "O", "O", "O", "O", "O", "O", "O", "O", "O", "O", "O", "O", "O", "O", "Al", "Al", "Al", "Al", "Al", "Al", "Al", "Al", "Al", "Al", "Al", "Al", "Al", "Al", "Al", "Al", "Al", "Al", "Ga", "Ga", "Ga", "Ga", "Ga", "Ga", "Ga", "Ga", "Ga", "Ga", "O", "O", "O", "O", "O", "O", "O", "O", "O", "O", "O", "O", "O", "O", "O", "O", "O", "O", "O", "O", "O", "O", "O", "O", "O", "O", "O", "O", "O", "O", "O", "O", "O", "O", "O", "O", "O", "O", "O", "O", "O", "O", "Al", "Al", "Al", "Al", "Al", "Al", "Al", "Al", "Al", "Al", "Al", "Al", "Al", "Al", "Ga", "Ga", "Ga", "Ga", "Ga", "Ga", "Ga", "Ga", "Ga", "Ga", "Ga", "Ga", "Ga", "Ga"], "cell": [[5.714, 0.0, 0.0], [-2.896094, 11.677226, 0.0], [0.0, 0.0, 20.602151]], "positions": [[0.153065, 1.864421, -0.0], [0.153065, 1.864421, 2.934829], [0.153065, 1.864421, 5.869658], [0.153065, 1.864421, 8.804487], [2.742005, 2.011065, 2.934829], [2.742005, 2.011065, 5.869658], [2.742005, 2.011065, 8.804487], [0.035082, 5.861444, -0.0], [0.035082, 5.861444, 2.934829], [0.035082, 5.861444, 5.869658], [0.035082, 5.861444, 8.804487], [2.787297, 5.806366, 2.934829], [2.787297, 5.806366, 5.869658], [2.787297, 5.806366, 8.804487], [0.120173, 9.651514, -0.0], [0.120173, 9.651514, 2.934829], [0.120173, 9.651514, 5.869658], [0.120173, 9.651514, 8.804487], [2.611397, 9.784708, 2.934829], [2.611397, 9.784708, 5.869658], [2.611397, 9.784708, 8.804487], [4.239798, 0.062881, 1.467415], [4.239798, 0.062881, 4.402244], [4.239798, 0.062881, 7.337073], [1.559126, 3.763902, 1.467415], [1.559126, 3.763902, 4.402244], [1.559126, 3.763902, 7.337073], [1.559126, 3.763902, 10.271902], [4.082141, 3.906818, 1.467415], [4.082141, 3.906818, 4.402244], [4.082141, 3.906818, 7.337073], [-1.259197, 7.775987, 1.467415], [-1.259197, 7.775987, 4.402244], [-1.259197, 7.775987, 7.337073], [-1.259197, 7.775987, 10.271902], [1.25766, 7.898968, 1.467415], [1.25766, 7.898968, 4.402244], [1.25766, 7.898968, 7.337073], [1.489544, 0.008582, 1.467415], [1.489544, 0.008582, 4.402244], [1.489544, 0.008582, 7.337073], [1.489544, 0.008582, 10.271902], [2.914645, 3.939742, -0.0], [2.914645, 3.939742, 2.934829], [2.914645, 3.939742, 5.869658], [2.914645, 3.939742, 8.804487], [-0.080116, 7.71851, 2.934829], [-0.080116, 7.71851, 5.869658], [-0.080116, 7.71851, 8.804487], [1.342533, 1.848457, 1.467415], [1.342533, 1.848457, 4.402244], [1.342533, 1.848457, 7.337073], [1.450237, 9.852115, 1.467415], [1.450237, 9.852115, 4.402244], [1.450237, 9.852115, 7.337073], [1.450237, 9.852115, 10.271902], [4.286035, 1.055611, -0.0], [4.286035, 1.055611, 2.934829], [4.286035, 1.055611, 5.869658], [4.286035, 1.055611, 8.804487], [-1.478596, 10.612196, 2.934829], [-1.478596, 10.612196, 5.869658], [-1.478596, 10.612196, 8.804487], [-0.020419, 4.771399, 1.467415], [-0.020419, 4.771399, 4.402244], [-0.020419, 4.771399, 7.337073], [2.842741, 6.900344, 1.467415], [2.842741, 6.900344, 4.402244], [2.842741, 6.900344, 7.337073], [2.842741, 6.900344, 10.271902], [0.190541, 1.925384, 11.747652], [0.190541, 1.925384, 14.699152], [0.190541, 1.925384, 17.650652], [2.701539, 2.04599, 11.747652], [2.701539, 2.04599, 14.699152], [2.701539, 2.04599, 17.650652], [2.701539, 2.04599, 0.0], [0.028913, 5.857295, 11.747652], [0.028913, 5.857295, 14.699152], [0.028913, 5.857295, 17.650652], [2.788993, 5.81993, 11.747652], [2.788993, 5.81993, 14.699152], [2.788993, 5.81993, 17.650652], [2.788993, 5.81993, 0.0], [0.116366, 9.631236, 11.747652], [0.116366, 9.631236, 14.699152], [0.116366, 9.631236, 17.650652], [2.627364, 9.751842, 11.747652], [2.627364, 9.751842, 14.699152], [2.627364, 9.751842, 17.650652], [2.627364, 9.751842, 0.0], [1.340946, 11.658544, 10.271902], [1.340946, 11.658544, 13.223402], [1.340946, 11.658544, 16.174902], [1.340946, 11.658544, 19.126402], [1.564414, 3.792623, 13.223402], [1.564414, 3.792623, 16.174902], [1.564414, 3.792623, 19.126402], [4.075411, 3.913229, 10.271902], [4.075411, 3.913229, 13.223402], [4.075411, 3.913229, 16.174902], [4.075411, 3.913229, 19.126402], [-1.257506, 7.763997, 13.223402], [-1.257506, 7.763997, 16.174902], [-1.257506, 7.763997, 19.126402], [1.253492, 7.884603, 10.271902], [1.253492, 7.884603, 13.223402], [1.253492, 7.884603, 16.174902], [1.253492, 7.884603, 19.126402], [1.47696, 0.018682, 13.223402], [1.47696, 0.018682, 16.174902], [1.47696, 0.018682, 19.126402], [2.910021, 3.966906, 11.747652], [2.910021, 3.966906, 14.699152], [2.910021, 3.966906, 17.650652], [-0.092116, 7.71032, 11.747652], [-0.092116, 7.71032, 14.699152], [-0.092116, 7.71032, 17.650652], [-0.092116, 7.71032, 0.0], [1.355932, 1.871707, 10.271902], [1.355932, 1.871707, 13.223402], [1.355932, 1.871707, 16.174902], [1.355932, 1.871707, 19.126402], [1.461974, 9.805519, 13.223402], [1.461974, 9.805519, 16.174902], [1.461974, 9.805519, 19.126402], [4.291152, 1.06268, 11.747652], [4.291152, 1.06268, 14.699152], [4.291152, 1.06268, 17.650652], [-1.473246, 10.614546, 11.747652], [-1.473246, 10.614546, 14.699152], [-1.473246, 10.614546, 17.650652], [-1.473246, 10.614546, 0.0], [-0.025199, 4.775933, 10.271902], [-0.025199, 4.775933, 13.223402], [-0.025199, 4.775933, 16.174902], [-0.025199, 4.775933, 19.126402], [2.843104, 6.901293, 13.223402], [2.843104, 6.901293, 16.174902], [2.843104, 6.901293, 19.126402]]}, "structure_after_relaxing_A": {"symbols": ["O", "O", "O", "O", "O", "O", "O", "O", "O", "O", "O", "O", "O", "O", "O", "O", "O", "O", "O", "O", "O", "O", "O", "O", "O", "O", "O", "O", "O", "O", "O", "O", "O", "O", "O", "O", "O", "O", "O", "O", "O", "O", "Al", "Al", "Al", "Al", "Al", "Al", "Al", "Al", "Al", "Al", "Al", "Al", "Al", "Al", "Al", "Al", "Al", "Al", "Ga", "Ga", "Ga", "Ga", "Ga", "Ga", "Ga", "Ga", "Ga", "Ga", "O", "O", "O", "O", "O", "O", "O", "O", "O", "O", "O", "O", "O", "O", "O", "O", "O", "O", "O", "O", "O", "O", "O", "O", "O", "O", "O", "O", "O", "O", "O", "O", "O", "O", "O", "O", "O", "O", "O", "O", "O", "O", "Al", "Al", "Al", "Al", "Al", "Al", "Al", "Al", "Al", "Al", "Al", "Al", "Al", "Al", "Ga", "Ga", "Ga", "Ga", "Ga", "Ga", "Ga", "Ga", "Ga", "Ga", "Ga", "Ga", "Ga", "Ga"], "cell": [[5.714, 0.0, 0.0], [-2.896094, 11.677226, 0.0], [0.0, 0.0, 20.602151]], "positions": [[0.153961, 1.867043, -0.006591], [0.154173, 1.863585, 2.93274], [0.153065, 1.864421, 5.869658], [0.15353, 1.868319, 8.80614], [2.7428, 2.010819, 2.931623], [2.742005, 2.011065, 5.869658], [2.744191, 2.012934, 8.811444], [0.033286, 5.858259, -0.007486], [0.035166, 5.858467, 2.932627], [0.035082, 5.861444, 5.869658], [0.033306, 5.859651, 8.807591], [2.787522, 5.805956, 2.933561], [2.787297, 5.806366, 5.869658], [2.788854, 5.810142, 8.80543], [0.118266, 9.640878, -0.002515], [0.119808, 9.650702, 2.932974], [0.120173, 9.651514, 5.869658], [0.118292, 9.641986, 8.803067], [2.612963, 9.784242, 2.934406], [2.611397, 9.784708, 5.869658], [2.620648, 9.766007, 8.801058], [4.242318, 0.060346, 1.47441], [4.239798, 0.062881, 4.402244], [4.241584, 0.060066, 7.3293], [1.559978, 3.76255, 1.463944], [1.559126, 3.763902, 4.402244], [1.559699, 3.763248, 7.336709], [1.561852, 3.77854, 10.264399], [4.081714, 3.90623, 1.460564], [4.082141, 3.906818, 4.402244], [4.082048, 3.905743, 7.340327], [-1.2587, 7.769601, 1.466346], [-1.259197, 7.775987, 4.402244], [-1.259028, 7.771967, 7.335275], [-1.25818, 7.769223, 10.276001], [1.256308, 7.894933, 1.466704], [1.25766, 7.898968, 4.402244], [1.256097, 7.89584, 7.335501], [1.490192, 0.007926, 1.455933], [1.489544, 0.008582, 4.402244], [1.489501, 0.007689, 7.342963], [1.483883, 0.013438, 10.288125], [2.914502, 3.94561, -0.010007], [2.915238, 3.940649, 2.931533], [2.914645, 3.939742, 5.869658], [2.913817, 3.946728, 8.809708], [-0.080873, 7.716909, 2.933616], [-0.080116, 7.71851, 5.869658], [-0.085092, 7.714873, 8.803833], [1.343019, 1.848971, 1.465444], [1.342533, 1.848457, 4.402244], [1.342752, 1.848875, 7.335348], [1.452772, 9.847313, 1.464865], [1.450237, 9.852115, 4.402244], [1.451909, 9.847654, 7.338259], [1.456371, 9.827168, 10.271909], [4.287697, 1.056465, 0.013856], [4.286781, 1.054943, 2.938008], [4.286035, 1.055611, 5.869658], [4.287809, 1.058183, 8.787103], [-1.477729, 10.614695, 2.928931], [-1.478596, 10.612196, 5.869658], [-1.476607, 10.613113, 8.816015], [-0.019886, 4.771137, 1.462311], [-0.020419, 4.771399, 4.402244], [-0.019999, 4.771896, 7.338556], [2.841783, 6.899789, 1.465007], [2.842741, 6.900344, 4.402244], [2.841963, 6.901738, 7.336445], [2.842779, 6.900594, 10.274883], [0.189987, 1.920043, 11.74853], [0.190541, 1.925384, 14.699152], [0.189184, 1.917743, 17.650468], [2.700136, 2.043725, 11.753473], [2.701539, 2.04599, 14.699152], [2.701227, 2.041933, 17.645725], [2.744769, 2.011981, -0.011897], [0.031767, 5.858998, 11.750847], [0.028913, 5.857295, 14.699152], [0.031522, 5.858107, 17.650349], [2.787502, 5.816798, 11.748865], [2.788993, 5.81993, 14.699152], [2.787014, 5.816949, 17.649863], [2.788218, 5.809069, -0.005288], [0.118121, 9.639624, 11.746149], [0.116366, 9.631236, 14.699152], [0.118267, 9.637406, 17.653524], [2.619308, 9.76835, 11.744217], [2.627364, 9.751842, 14.699152], [2.618721, 9.766365, 17.655922], [2.620006, 9.765405, 1.8e-05], [1.342989, 11.697094, 10.210348], [1.339449, 11.662565, 13.214592], [1.340946, 11.658544, 16.174902], [1.342793, 11.69588, 19.18986], [1.563906, 3.793195, 13.222951], [1.564414, 3.792623, 16.174902], [1.561645, 3.776646, 19.135863], [4.078723, 3.910528, 10.283497], [4.0755, 3.91471, 13.226572], [4.075411, 3.913229, 16.174902], [4.078036, 3.911435, 19.11783], [-1.257986, 7.767749, 13.22189], [-1.257506, 7.763997, 16.174902], [-1.258805, 7.768224, 19.125467], [1.255879, 7.892298, 10.276548], [1.254825, 7.887747, 13.222179], [1.253492, 7.884603, 16.174902], [1.255219, 7.890365, 19.125235], [1.477209, 0.018835, 13.229369], [1.47696, 0.018682, 16.174902], [1.48347, 0.011516, 19.113401], [2.910794, 3.96042, 11.75269], [2.910021, 3.966906, 14.699152], [2.91178, 3.959201, 17.64731], [-0.087724, 7.712779, 11.747507], [-0.092116, 7.71032, 14.699152], [-0.088679, 7.71134, 17.653286], [-0.084508, 7.714093, -0.003444], [1.349744, 1.859685, 10.265965], [1.355679, 1.870924, 13.22237], [1.355932, 1.871707, 16.174902], [1.349312, 1.858522, 19.134077], [1.460062, 9.810669, 13.224142], [1.461974, 9.805519, 16.174902], [1.456162, 9.826822, 19.130286], [4.288934, 1.058332, 11.726864], [4.291152, 1.06268, 14.699152], [4.289032, 1.052539, 17.668697], [-1.474879, 10.61388, 11.759108], [-1.473246, 10.614546, 14.699152], [-1.474942, 10.61206, 17.642307], [-1.476844, 10.611915, -0.01632], [-0.022571, 4.773232, 10.279341], [-0.025255, 4.774628, 13.224937], [-0.025199, 4.775933, 16.174902], [-0.022473, 4.77222, 19.12218], [2.843455, 6.900058, 13.222847], [2.843104, 6.901293, 16.174902], [2.842359, 6.898426, 19.126059]]}}, "run_times": ["r²SCAN relaxation of a strained layer in the DFT code, 2 runs (20 atoms): 23 to 40 s each on 16 vCPUs (AMD EPYC, Intel Xeon).", "r²SCAN bands and permittivity of a strained layer in the DFT code, 2 runs (20 atoms): 72 to 113 s each on 16 vCPUs (AMD EPYC, Intel Xeon).", "r²SCAN, HSE06, dielectric-dependent hybrid and spin–orbit levels of a strained layer in the DFT code, 2 runs (20 atoms): 43 to 64 s each on 16 vCPUs (AMD EPYC).", "r²SCAN relaxation of the superlattice (140 atoms): 77 s on 16 vCPUs (AMD EPYC)."]}